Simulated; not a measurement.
{"formula": "Fe2AlB2", "space_group": "Cmmm", "property": "dilute substitutional solute", "of": {"solute": "S"}, "method": {"name": "r²SCAN supercell, relaxed in a fixed cell and corrected for its strain", "program": "dft", "known_error": "In pure non-magnetic metals, plain r²SCAN missed 22 measured heats of solution by 0.13 eV on average and up to 0.5, 32 changes of volume by 0.6 Å³ and up to 3.8, with transition metals' the worst, and 18 bindings with a vacancy by 0.07 eV and up to 0.2, and all three heats at saturation were 0.3 to 0.7 eV too high; no compound was checked; no magnet was checked in this functional."}, "notes": ["One atom of S took the place of one of Al or B or Fe in a ferromagnetic supercell of 100 atoms that repeats every 10.7 Å, and the atoms were relaxed in the fixed cell. Each of three unlike sites was calculated.", "The remaining notes are on the crystal's structure and ground state.", "r²SCAN puts the magnetic metals Cr, Fe and Co too low in energy beside many of their compounds, so one that has been made can seem unstable, most of all where that element is among its competing phases.", "r²SCAN can give a metal moments that are too large, or that the real one lacks, and can choose the wrong order."], "caution": "Some of these results are doubtful; see the notes after them.", "structure": {"cell": {"a": 2.89, "b": 10.939, "c": 2.864}, "sites": [["Fe", "4i", 0, 0.1472, 0], ["Al", "2c", 0.5, 0, 0.5], ["B", "4j", 0, 0.2943, 0.5]], "relaxed_in": "r²SCAN", "starting_structure": "a measured one from the Crystallography Open Database"}, "values": {"replaces": "Al", "heat_of_solution_from_its_element_eV": 3.08, "chemical_potential_of_the_replaced_atom_for_that_heat_from_its_element_eV": -0.51, "heat_of_solution_at_saturation_eV": 4.81, "change_of_volume_Å3_per_solute_atom": 4.2}, "ground_state": {"method": "r²SCAN", "program": "dft", "energy_above_hull_meV_per_atom": 5, "magnetic_order": "ferromagnetic"}, "notes_on_the_results": {"notes": ["Its heat of solution on Al is 3.08 eV, counted from orthorhombic S₈ (space group Fddd). That is for the growth of the host that favours the solute most, with a chemical potential, counted from the element at 0 K, of −0.51 eV for Al, in equilibrium with solid FeB from the Materials Project. The heat would be 3.58 eV on B and 3.64 eV on Fe, in the growth that favours each. So those differences needn't be site preferences. The S prefers the site of Al to that of B by 0.62 eV where the host is grown poorest in Al, the site of Al to that of B by 0.39 eV where it is poorest in B, and the site of Al to that of Fe by 0.13 eV where it is poorest in Fe. At saturation the heat on Al is 4.81 eV, with chemical potentials, counted from the elements at 0 K, of −1.74 eV for S and −0.51 eV for Al, in equilibrium with solid FeB from the Materials Project and solid Al₂S₃ from the Materials Project. The higher the heat at saturation, the less dissolves.", "With the S on Al, relaxing moves the nearest atoms: 2 B by 0.08 Å outwards; 8 Fe by 0.01 Å outwards on average. The S ends 0.52 Å off the site, and as nearest neighbours has 4 Fe at 2.33 Å, 2 B at 2.39 Å and 1 Al at 2.51 Å. By the cell's stress and the host's bulk modulus, each atom of S would swell the crystal by 4.2 Å³, or 46% of a mean atom's volume. The S has next to no moment. It changes the crystal's net moment by +0.73 μB.", "On B the S would change the volume by +8.4 Å³, and has 2 B at 1.93 Å and 6 Fe at 2.16 to 2.24 Å. On Fe it would change the volume by +8.6 Å³, ends 1.15 Å off the site, and has 1 Fe at 2.20 Å and 4 Al at 2.26 Å.", "No site between the atoms was calculated. Each cell was relaxed again after the S had been pushed 0.3 Å off its place, so that no symmetry could hold it. That lowered the cell's energy by 0.19 eV for the lone S on Al, and the results above are for that form. A lower form may still have been missed. Zero-point motion and the entropy of vibrations are left out.", "The remaining notes are on the crystal's structure and ground state.", "The crystal lies 5 meV per atom above another structure of this formula, one from our own calculations in space group Pbam."]}, "run_times": {"this_property": ["Choice of a supercell: 2 s on 16 vCPUs (AMD EPYC).", "r²SCAN single point (5 atoms, 3,840 k-points, spin-polarised): 40 s on 16 vCPUs (AMD EPYC).", "r²SCAN single point, 6 runs (spin-polarised): from 40 s (5 atoms, 3,840 k-points) to 15 min (100 atoms, 192 k-points) on 16 vCPUs (AMD EPYC), summing to 32 min.", "r²SCAN relaxation in a fixed cell, 10 runs (100 atoms, 16 k-points, spin-polarised): from 55 s (5 steps) to 3.1 min (6 steps) on 16 vCPUs (AMD EPYC), summing to 19 min.", "Together these used 14 vCPU-hours.", "Its runs, timed or not, include those on the perfect crystal, but not any shared ones behind its elements' energies and its competing phases."]}}